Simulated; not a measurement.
{"material": "amorphous Sm₀.₉Al₀.₁O₁.₀₉N₀.₂₇ on GaAs", "family": "amorphous insulators on silicon, germanium and other cubic channels", "design": {"channel": "GaAs", "host": "Sm", "guest": "Al", "share": 0.1, "nitrogen": 0.2}, "what": "one cell of amorphous Sm₀.₉Al₀.₁O₁.₀₉N₀.₂₇", "formula": "Al4Sm37N11O45", "method": "Quenched from the melt with the learned potential PET-MAD, which also gave the vibrations, and relaxed with its cell in r²SCAN (our DFT code). The gap with vibrations is from one snapshot, so its difference from the gap at rest is noisy. A gap is at Γ. It passes over one filled level for every 20 anions, and up to as many empty ones that are spread over fewer than ten atoms. The optical permittivity is from r²SCAN in VASP.", "check_against_measurements": {"summary": "This method failed its check, against internal photoemission from one group on 12 channels and photoemission from seven groups on silicon. Between channels, a change in the insulator's conduction edge over the channel's valence edge was 0.68 eV off (root mean square), where 0.5 was allowed and predicting no change gives 0.70. A change of insulator was 0.69 eV off for electrons, against 0.64, and 0.87 for holes, against 0.92. Without silica, both were about twice as far off as predicting no change. Against internal photoemission, the conduction edges of insulators other than silica lay 0.5 eV too low on silicon, on average, and 0.5 eV too high on germanium. Barriers for holes were 0.7 eV too high on average, and Al₂O₃'s and HfO₂'s on silicon 0.9 to 2.3 eV too high. Nine of the alloy channels weren't compared, SiGe among them. The channel's gap, which the barrier for electrons subtracts, is unchecked, as are the density, the permittivity and the bonds.", "properties": {}}, "known_limit": "Where our DFT code holds a lanthanide's 4f shell in the core, it uses pslibrary's PAW files with an added f projector. That projector was set by agreement with VASP, so a repeat in VASP isn't wholly independent.", "caveats": ["The learned potential treated Sm as Y. DFT has Sm with its 4f shell in the core, so the edges leave out any 4f levels.", "By our own rule, a cell is partly crystallised if its cations' strongest Bragg peak is over half a perfect crystal's. Glassy ones have 0.15 to 0.4 of it, and some lie between.", "The hybrid's gaps of these glasses can miss those of real films by about 2 eV either way. Silica's is 9.9 eV against a measured 8.9 (Afanas'ev and Stesmans, 2000)."], "quench_ps": 13.8, "partly_crystallised": false, "density_g_cm3": 6.667, "optical_permittivity_zz": 4.324, "gap_ev": {"r2scan": 2.727, "hse06": 3.463, "dielectric_dependent_pbe0": 4.041, "dielectric_dependent_pbe0_with_vibrations": 3.858}, "cations": {"Al": {"anions_around": 4.0, "median_bond_angstrom": 1.793}, "Sm": {"anions_around": 5.703, "median_bond_angstrom": 2.371}}, "largest_force_left_ev_angstrom": 0.012, "structure_from_learned_potential": {"lattice_angstrom": [[11.472, 0.0, 0.0], [0.0, 11.472, 0.0], [0.0, 0.0, 11.472]], "sites_fractional": [["Al", 0.2063, 0.6053, 0.6571], ["O", 0.3661, 0.7527, 0.0597], ["N", 0.037, 0.8596, 0.5697], ["Sm", 0.9361, 0.7004, 0.6203], ["Sm", 0.3369, 0.3522, 0.2942], ["Sm", 0.3709, 0.1553, 0.0756], ["Sm", 0.724, 0.6241, 0.0863], ["Sm", 0.3543, 0.5645, 0.0615], ["O", 0.0044, 0.0871, 0.0474], ["O", 0.3514, 0.9825, 0.7584], ["N", 0.9261, 0.5677, 0.0413], ["Sm", 0.9729, 0.8943, 0.39], ["O", 0.1054, 0.5414, 0.5573], ["Sm", 0.5171, 0.8673, 0.0283], ["N", 0.485, 0.255, 0.2148], ["Sm", 0.6326, 0.2253, 0.3517], ["Sm", 0.1152, 0.1305, 0.1946], ["O", 0.5142, 0.8614, 0.6117], ["Sm", 0.1981, 0.3391, 0.5905], ["Sm", 0.1947, 0.6331, 0.3822], ["O", 0.3269, 0.2863, 0.4675], ["O", 0.5626, 0.0549, 0.4206], ["Sm", 0.2565, 0.3736, 0.8588], ["O", 0.73, 0.3599, 0.2221], ["Sm", 0.7222, 0.939, 0.2377], ["Sm", 0.7281, 0.7505, 0.8347], ["O", 0.2888, 0.6936, 0.5577], ["O", 0.0741, 0.7908, 0.052], ["Sm", 0.9264, 0.1827, 0.416], ["Sm", 0.9377, 0.429, 0.6217], ["Al", 0.2581, 0.1003, 0.7901], ["O", 0.788, 0.8238, 0.6649], ["Sm", 0.9353, 0.9653, 0.7012], ["O", 0.0313, 0.3036, 0.5153], ["Sm", 0.8721, 0.4499, 0.3305], ["Sm", 0.6619, 0.4661, 0.542], ["O", 0.2197, 0.2895, 0.1569], ["Sm", 0.227, 0.8363, 0.1629], ["O", 0.0981, 0.7742, 0.3042], ["N", 0.6905, 0.2961, 0.9592], ["Sm", 0.8338, 0.2173, 0.1169], ["O", 0.5549, 0.5423, 0.6771], ["O", 0.049, 0.0583, 0.3512], ["O", 0.1533, 0.7132, 0.7488], ["O", 0.7968, 0.6217, 0.2681], ["Sm", 0.5859, 0.4349, 0.8278], ["Sm", 0.4799, 0.6779, 0.2805], ["O", 0.3066, 0.2234, 0.7078], ["O", 0.7126, 0.8024, 0.0289], ["N", 0.5894, 0.6279, 0.4364], ["Sm", 0.7327, 0.2012, 0.6458], ["O", 0.0443, 0.5331, 0.2791], ["Sm", 0.9682, 0.6904, 0.1906], ["O", 0.501, 0.0508, 0.989], ["Sm", 0.4017, 0.9699, 0.3426], ["Sm", 0.049, 0.6678, 0.9049], ["N", 0.2841, 0.0205, 0.1842], ["N", 0.8364, 0.5691, 0.5034], ["O", 0.544, 0.8636, 0.223], ["O", 0.2352, 0.1797, 0.9225], ["N", 0.6929, 0.5669, 0.9047], ["O", 0.8551, 0.1192, 0.8027], ["O", 0.896, 0.8716, 0.1981], ["O", 0.1169, 0.0428, 0.7536], ["O", 0.9724, 0.2864, 0.2451], ["Sm", 0.4353, 0.1538, 0.5735], ["O", 0.3175, 0.0091, 0.5077], ["Sm", 0.681, 0.9341, 0.5398], ["Al", 0.7458, 0.6778, 0.4082], ["O", 0.9599, 0.3176, 0.9981], ["Sm", 0.0694, 0.4244, 0.1173], ["N", 0.3198, 0.5458, 0.2553], ["Sm", 0.0248, 0.1851, 0.8749], ["O", 0.2823, 0.4825, 0.7065], ["O", 0.7793, 0.1186, 0.2892], ["O", 0.4287, 0.4112, 0.9535], ["Sm", 0.5823, 0.3764, 0.1018], ["O", 0.5451, 0.5693, 0.1319], ["O", 0.8371, 0.0651, 0.5539], ["Sm", 0.4783, 0.6821, 0.5847], ["O", 0.0752, 0.3378, 0.7638], ["O", 0.3326, 0.7904, 0.3304], ["N", 0.5923, 0.0809, 0.7084], ["Sm", 0.9131, 0.923, 0.0201], ["O", 0.5799, 0.2836, 0.5362], ["N", 0.7748, 0.836, 0.404], ["Al", 0.5026, 0.9485, 0.741], ["O", 0.5635, 0.85, 0.8424], ["O", 0.9184, 0.8247, 0.8537], ["Sm", 0.2215, 0.8859, 0.6215], ["O", 0.9362, 0.571, 0.7665], ["O", 0.761, 0.0426, 0.0563], ["Sm", 0.8515, 0.4466, 0.8977], ["O", 0.185, 0.5117, 0.9781], ["O", 0.7621, 0.3844, 0.7096], ["Sm", 0.6648, 0.1122, 0.9065], ["O", 0.7939, 0.321, 0.4655]]}, "structure_after_r2scan": {"lattice_angstrom": [[11.619, 0.013, -0.137], [0.013, 11.673, 0.243], [-0.137, 0.243, 12.027]], "sites_fractional": [["Al", 0.2034, 0.6104, 0.6606], ["O", 0.3717, 0.7567, 0.0593], ["N", 0.042, 0.8639, 0.5715], ["Sm", 0.9303, 0.7016, 0.6054], ["Sm", 0.3338, 0.3506, 0.2925], ["Sm", 0.3682, 0.1567, 0.0756], ["Sm", 0.7238, 0.6149, 0.0846], ["Sm", 0.3529, 0.5668, 0.058], ["O", 0.9965, 0.0873, 0.0516], ["O", 0.3575, 0.9906, 0.7546], ["N", 0.9238, 0.567, 0.0413], ["Sm", 0.9862, 0.8933, 0.3888], ["O", 0.0969, 0.5515, 0.5703], ["Sm", 0.5272, 0.8713, 0.0269], ["N", 0.4819, 0.2526, 0.2166], ["Sm", 0.6362, 0.2206, 0.3496], ["Sm", 0.1122, 0.1308, 0.1945], ["O", 0.5214, 0.8602, 0.6253], ["Sm", 0.1925, 0.3503, 0.5931], ["Sm", 0.1985, 0.6295, 0.3833], ["O", 0.3158, 0.2976, 0.4698], ["O", 0.5879, 0.0314, 0.3932], ["Sm", 0.2465, 0.3774, 0.863], ["O", 0.7319, 0.3598, 0.2173], ["Sm", 0.7218, 0.9435, 0.2515], ["Sm", 0.7339, 0.7488, 0.8338], ["O", 0.2827, 0.6937, 0.5605], ["O", 0.0715, 0.7897, 0.0545], ["Sm", 0.9322, 0.1813, 0.4215], ["Sm", 0.9301, 0.4315, 0.6277], ["Al", 0.2595, 0.1002, 0.7909], ["O", 0.7953, 0.8232, 0.6683], ["Sm", 0.941, 0.9624, 0.7057], ["O", 0.0227, 0.3209, 0.5104], ["Sm", 0.8728, 0.4457, 0.3347], ["Sm", 0.6525, 0.461, 0.5366], ["O", 0.2203, 0.2891, 0.1526], ["Sm", 0.2308, 0.8337, 0.1595], ["O", 0.104, 0.7724, 0.3016], ["N", 0.6945, 0.2938, 0.9608], ["Sm", 0.834, 0.217, 0.1176], ["O", 0.5488, 0.5406, 0.668], ["O", 0.0591, 0.0629, 0.3562], ["O", 0.1639, 0.7134, 0.7529], ["O", 0.7909, 0.6227, 0.2703], ["Sm", 0.579, 0.4353, 0.8244], ["Sm", 0.4856, 0.6743, 0.2727], ["O", 0.2974, 0.2231, 0.7064], ["O", 0.7233, 0.7949, 0.0239], ["N", 0.5904, 0.6341, 0.4334], ["Sm", 0.731, 0.1987, 0.6433], ["O", 0.0445, 0.5342, 0.2834], ["Sm", 0.9649, 0.6921, 0.1919], ["O", 0.4978, 0.0559, 0.99], ["Sm", 0.4067, 0.9652, 0.3409], ["Sm", 0.0481, 0.675, 0.9037], ["N", 0.2837, 0.0189, 0.1841], ["N", 0.8298, 0.5625, 0.4991], ["O", 0.5496, 0.8568, 0.2184], ["O", 0.2359, 0.1749, 0.9161], ["N", 0.6857, 0.563, 0.9049], ["O", 0.8539, 0.1124, 0.8057], ["O", 0.8978, 0.876, 0.2046], ["O", 0.1216, 0.0418, 0.7573], ["O", 0.9766, 0.2877, 0.2463], ["Sm", 0.4232, 0.157, 0.5788], ["O", 0.33, 0.0044, 0.5043], ["Sm", 0.6891, 0.9271, 0.5387], ["Al", 0.7475, 0.6727, 0.4055], ["O", 0.9679, 0.3173, 0.0002], ["Sm", 0.068, 0.4288, 0.1209], ["N", 0.3142, 0.5465, 0.2477], ["Sm", 0.0231, 0.1812, 0.8786], ["O", 0.2768, 0.486, 0.7103], ["O", 0.7925, 0.1209, 0.291], ["O", 0.424, 0.4095, 0.9534], ["Sm", 0.5792, 0.3712, 0.0962], ["O", 0.542, 0.5608, 0.1299], ["O", 0.837, 0.0641, 0.5574], ["Sm", 0.476, 0.6871, 0.5749], ["O", 0.0634, 0.3401, 0.7647], ["O", 0.3398, 0.7831, 0.3329], ["N", 0.5861, 0.0882, 0.7049], ["Sm", 0.902, 0.9225, 0.024], ["O", 0.5729, 0.274, 0.5227], ["N", 0.7913, 0.8243, 0.416], ["Al", 0.508, 0.9536, 0.7392], ["O", 0.5807, 0.8726, 0.846], ["O", 0.9195, 0.8305, 0.8596], ["Sm", 0.2263, 0.8837, 0.628], ["O", 0.9242, 0.5838, 0.7669], ["O", 0.7492, 0.04, 0.0651], ["Sm", 0.8519, 0.446, 0.8975], ["O", 0.18, 0.5146, 0.9756], ["O", 0.7509, 0.3836, 0.7071], ["Sm", 0.6629, 0.1125, 0.9047], ["O", 0.7864, 0.3152, 0.4634]]}, "run_times": ["r²SCAN and HSE06 on the channel's crystal in our DFT code (8 atoms): 46 s on 16 vCPUs (Intel Xeon).", "melt, quench and vibrations of the glass with PET-MAD, 6 runs (97 atoms): 1,919 to 2,380 s each on 4 vCPUs (AMD EPYC).", "r²SCAN relaxation of the glass in our DFT code, 6 runs (97 atoms): 232 to 1,202 s each on 16 vCPUs (AMD EPYC, Intel Xeon).", "levels of the glass in our DFT code, once with HSE06 and twice with dielectric-dependent PBE0, 6 runs (97 atoms): 254 to 548 s each on 16 vCPUs (AMD EPYC, Intel Xeon).", "melt and quench of the insulator on the channel with PET-MAD, 10 runs (224 atoms): 637 to 1,278 s each on 16 vCPUs (AMD EPYC, Intel Xeon).", "r²SCAN relaxation of the stack in our DFT code, 10 runs (224 atoms): 346 to 1,030 s each on 16 vCPUs (AMD EPYC, Intel Xeon)."]}